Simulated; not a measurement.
{"formula": "Au5InSb2", "space_group": "P2_1/m", "property": "orbital make-up of the electronic states", "method": {"name": "r²SCAN, with Löwdin's projections of the states", "program": "our DFT code", "known_error": "In our tests on 61 crystals, our DFT code and VASP agreed within 0.05 eV on a centre and 1 point on a share nine times in ten, but another choice of orbitals often changes a share by 10 to 60% of itself, and typically moves a centre by 0.1 eV, or by 0.3 for an early metal's d and 0.7 for a metal's p."}, "notes": ["Our DFT code projects the states on free atoms' orbitals, made orthogonal by Löwdin's method, and our own script averages over energy, so counts and shares are approximate.", "A shell's centre is the mean energy of the middle 80% of its filled states, over all its element's atoms, and its marks are the means around their 10% and 90% points. Its count includes its share of the bonds, so a formally empty shell has one too.", "Energies are from the Fermi level, and states are counted down to −12 eV, or −17 for In 5s, In 5p, Sb 5s and Sb 5p. A shell may have gaps between its marks, so its centre is a mean and needn't be a level. Weight in a distant band can pull a mark far out, and the centre too.", "Densities of states are of both spins, and are converged to about 5%, except beside narrow peaks and in dips. Those at the Fermi level are averaged over about 0.1 eV, so beside a steep edge they take in its tail.", "The rest of the states lies in shells that aren't named, such as most elements' outer s, or in no orbital, as between the atoms. Most metals' empty p shells aren't projected on, so their neighbours' counts and shares take in part of that weight.", "These states are calculated without spin–orbit coupling, which would split Au 5d, In 5p and Sb 5p."], "values": {"filled_shells": {"Au 5d": {"electrons_per_atom": 9.7, "centre_eV": -4.54, "lower_mark_eV": -6.1, "upper_mark_eV": -2.8}, "In 5s": {"electrons_per_atom": 1.6, "centre_eV": -4.59, "lower_mark_eV": -7.7, "upper_mark_eV": -1.0}, "In 5p": {"electrons_per_atom": 1.7, "centre_eV": -4.03, "lower_mark_eV": null, "upper_mark_eV": -0.6}, "Sb 5s": {"electrons_per_atom": 1.8, "centre_eV": -9.42, "lower_mark_eV": -11.3, "upper_mark_eV": -2.6}, "Sb 5p": {"electrons_per_atom": 3.4, "centre_eV": -3.74, "lower_mark_eV": -6.9, "upper_mark_eV": -0.6}}, "states_at_the_fermi_level_per_eV_per_atom": 0.29, "mean_states_per_eV_per_atom_in_ranges_from_the_fermi_level": {"−1.5 to 0 eV": 0.39, "−0.3 to 0 eV": 0.37, "0 to 0.3 eV": 0.3, "0 to 1.5 eV": 0.35}, "shares_at_the_fermi_level_percent": {"Sb 5p": 39, "Au 5d": 18, "In 5p": 11, "In 5s": 5, "Sb 5s": 3, "the rest": 24}, "states_at_the_fermi_level_per_eV_per_atom_of_its_element": {"Au 5d": 0.084, "In 5s": 0.11, "In 5p": 0.25, "Sb 5s": 0.038, "Sb 5p": 0.45}}, "structure": {"cell": {"a": 4.892, "b": 12.326, "c": 5.933, "beta": 98.09}, "sites": [["Au", "2e", 0.1402, 0.25, 0.4601], ["Au", "4f", 0.1887, 0.0353, 0.7189], ["Au", "4f", 0.3167, 0.64, 0.3735], ["In", "2e", 0.7383, 0.25, 0.0591], ["Sb", "4f", 0.3025, 0.073, 0.1926]], "relaxed_in": "r²SCAN", "starting_structure": "a calculated one from the Alexandria database"}, "ground_state": {"method": "r²SCAN", "program": "our DFT code", "energy_above_hull_meV_per_atom": 100, "magnetic_order": "none"}, "notes_on_the_results": {"notes": ["Part of In 5p lies far down, among the s bands, which pull its lower mark down to −9.4 eV, so that isn't given as a value.", "Within 1.5 eV of the Fermi level the density of states, per eV and atom and averaged over about 0.1 eV, is highest (0.44) at the lower end of that range. Within 1.5 eV of the Fermi level it is lowest (0.28) at +0.05 eV."]}, "run_times": {"this_property": ["Our DFT code, r²SCAN single point with density of states (16 atoms, 144 k-points, 924-point k-mesh for the density of states): 1.9 min on 16 vCPUs (Intel Xeon)."]}}